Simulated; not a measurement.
{"material": "amorphous BeSiO₃ on GaN", "family": "amorphous insulators on GaN and silicon carbide", "design": {"channel": "GaN", "host": "Si", "guest": "Be", "share": 0.5, "nitrogen": 0}, "what": "one periodic stack of amorphous BeSiO₃ and GaN(0001), with two interfaces", "formula": "Be27Ga120H18N120O90Si27", "method": "Quenched from the melt with the learned potential PET-MAD, and partly relaxed in r²SCAN with the channel's inner planes held. The barriers use this stack's line-up, HSE06 edges for the channel, and dielectric-dependent PBE0 edges for the vibrating glass. The channel is two mirrored halves, whose backs are capped with hydrogen and face each other across a gap.", "check_against_measurements": {"summary": "Barriers for holes were compared with 18 photoemission values from three groups, mostly of simple oxides on GaN. A change of insulator within one group's values was 0.63 eV off, against 1.03 eV for predicting no change, but among the metal oxides alone it was hardly better than predicting no change. Barriers for electrons failed the same check (1.6 eV off, no better than no change), and oxynitrides, the interface's own dipole and the other properties are unchecked.", "properties": {"barrier for holes": {"bar": "missed, with an error in a change of 0.63 eV, where 0.5 was allowed and predicting no change gives 1.03", "least_change_taken_as_resolved": "0.65 eV"}}, "failed": {"barrier for electrons": "an error in a change of 1.63 eV, against a bar of 0.50 and 1.60 for predicting no change"}}, "known_limit": "Against 12 measured cases on GaN and SiC, ten of this method's conduction edges were within about 0.8 eV, as often high as low. MgO's was about 3 eV too low, and that of an oxide of Al and Ti 1.5 eV too high. So a change in the barrier for electrons between insulators was no better than predicting none.", "caveats": ["By our own rule, a cell is partly crystallised if its cations' strongest Bragg peak is over half a perfect crystal's. Glassy ones have 0.15 to 0.4 of it, and some lie between.", "The hybrid's gaps of these glasses can miss those of real films by about 2 eV either way. Silica's is 9.9 eV against a measured 8.9 (Afanas'ev and Stesmans, 2000), and MgO's barriers on GaN are 2.3 eV for holes and 0.1 for electrons, against a measured 1.2 and 2.8 (Supardan and colleagues, 2019)."], "against_photoemission": "This very pair wasn't compared. In the check's SiO₂ on GaN, the barrier for holes is within 0.1 eV of the median of 2 series of measurements (whose values span 1.2 eV). This design may miss by another amount.", "quench_ps": 13.8, "partly_crystallised": false, "strongest_bragg_peak_of_the_cations": 0.166, "barriers_ev": {"electrons": 4.858, "holes": 0.971}, "r2scan_gap_at_one_k_point_ev": 1.228, "largest_force_left_ev_angstrom": 0.138, "structure_from_learned_potential": {"lattice_angstrom": [[9.567, 5.524, 0.0], [-9.567, 5.524, 0.0], [0.0, 0.0, 47.704]], "sites_fractional": [["Ga", 0.9993, 0.4959, 0.5896], ["Ga", 0.1712, 0.8373, 0.5874], ["Ga", 0.0036, 0.0012, 0.5895], ["Ga", 0.1718, 0.3475, 0.5901], ["Ga", 0.3389, 0.6672, 0.5861], ["Ga", 0.3378, 0.1706, 0.5862], ["Ga", 0.5019, 0.4983, 0.5892], ["Ga", 0.6684, 0.8403, 0.5865], ["Ga", 0.4978, 0.0013, 0.5855], ["Ga", 0.6684, 0.3391, 0.5884], ["Ga", 0.841, 0.6672, 0.5865], ["Ga", 0.8395, 0.1706, 0.5885], ["N", 0.1674, 0.6661, 0.5767], ["N", 0.3328, 0.9994, 0.5725], ["N", 0.1677, 0.1738, 0.5772], ["N", 0.3391, 0.5025, 0.5739], ["N", 0.5008, 0.8359, 0.5729], ["N", 0.5036, 0.3362, 0.5736], ["N", 0.6713, 0.6709, 0.5767], ["N", 0.8389, 0.0026, 0.5749], ["N", 0.6686, 0.1686, 0.5764], ["N", 0.8378, 0.5006, 0.5733], ["N", 0.0052, 0.8376, 0.5742], ["N", 0.0014, 0.3349, 0.5741], ["Ga", 0.1658, 0.6659, 0.5343], ["Ga", 0.3329, 0.9996, 0.5325], ["Ga", 0.1662, 0.1681, 0.5347], ["Ga", 0.3338, 0.4993, 0.5336], ["Ga", 0.4999, 0.8334, 0.5326], ["Ga", 0.501, 0.3342, 0.5334], ["Ga", 0.6668, 0.6665, 0.5343], ["Ga", 0.8347, 0.0008, 0.5338], ["Ga", 0.6677, 0.1678, 0.5342], ["Ga", 0.8342, 0.4996, 0.5333], ["Ga", 0.0008, 0.8343, 0.5335], ["Ga", 0.0005, 0.334, 0.5338], ["N", 0.0, 0.5, 0.5203], ["N", 0.1667, 0.8333, 0.5203], ["N", 0.0, 0.0, 0.5203], ["N", 0.1667, 0.3333, 0.5203], ["N", 0.3333, 0.6667, 0.5203], ["N", 0.3333, 0.1667, 0.5203], ["N", 0.5, 0.5, 0.5203], ["N", 0.6667, 0.8333, 0.5203], ["N", 0.5, 0.0, 0.5203], ["N", 0.6667, 0.3333, 0.5203], ["N", 0.8333, 0.6667, 0.5203], ["N", 0.8333, 0.1667, 0.5203], ["Ga", 0.0, 0.5, 0.4793], ["Ga", 0.1667, 0.8333, 0.4793], ["Ga", 0.0, 0.0, 0.4793], ["Ga", 0.1667, 0.3333, 0.4793], ["Ga", 0.3333, 0.6667, 0.4793], ["Ga", 0.3333, 0.1667, 0.4793], ["Ga", 0.5, 0.5, 0.4793], ["Ga", 0.6667, 0.8333, 0.4793], ["Ga", 0.5, 0.0, 0.4793], ["Ga", 0.6667, 0.3333, 0.4793], ["Ga", 0.8333, 0.6667, 0.4793], ["Ga", 0.8333, 0.1667, 0.4793], ["N", 0.1667, 0.6667, 0.4659], ["N", 0.3333, 1.0, 0.4659], ["N", 0.1667, 0.1667, 0.4659], ["N", 0.3333, 0.5, 0.4659], ["N", 0.5, 0.8333, 0.4659], ["N", 0.5, 0.3333, 0.4659], ["N", 0.6667, 0.6667, 0.4659], ["N", 0.8333, 1.0, 0.4659], ["N", 0.6667, 0.1667, 0.4659], ["N", 0.8333, 0.5, 0.4659], ["N", 0.0, 0.8333, 0.4659], ["N", 1.0, 0.3333, 0.4659], ["Ga", 0.1667, 0.6667, 0.4248], ["Ga", 0.3333, 1.0, 0.4248], ["Ga", 0.1667, 0.1667, 0.4248], ["Ga", 0.3333, 0.5, 0.4248], ["Ga", 0.5, 0.8333, 0.4248], ["Ga", 0.5, 0.3333, 0.4248], ["Ga", 0.6667, 0.6667, 0.4248], ["Ga", 0.8333, 1.0, 0.4248], ["Ga", 0.6667, 0.1667, 0.4248], ["Ga", 0.8333, 0.5, 0.4248], ["Ga", 0.0, 0.8333, 0.4248], ["Ga", 1.0, 0.3333, 0.4248], ["N", 0.0, 0.5, 0.4114], ["N", 0.1667, 0.8333, 0.4114], ["N", 0.0, 0.0, 0.4114], ["N", 0.1667, 0.3333, 0.4114], ["N", 0.3333, 0.6667, 0.4114], ["N", 0.3333, 0.1667, 0.4114], ["N", 0.5, 0.5, 0.4114], ["N", 0.6667, 0.8333, 0.4114], ["N", 0.5, 0.0, 0.4114], ["N", 0.6667, 0.3333, 0.4114], ["N", 0.8333, 0.6667, 0.4114], ["N", 0.8333, 0.1667, 0.4114], ["Ga", 0.0, 0.5, 0.3704], ["Ga", 0.1667, 0.8333, 0.3704], ["Ga", 0.0, 0.0, 0.3704], ["Ga", 0.1667, 0.3333, 0.3704], ["Ga", 0.3333, 0.6667, 0.3704], ["Ga", 0.3333, 0.1667, 0.3704], ["Ga", 0.5, 0.5, 0.3704], ["Ga", 0.6667, 0.8333, 0.3704], ["Ga", 0.5, 0.0, 0.3704], ["Ga", 0.6667, 0.3333, 0.3704], ["Ga", 0.8333, 0.6667, 0.3704], ["Ga", 0.8333, 0.1667, 0.3704], ["N", 0.1667, 0.6667, 0.357], ["N", 0.3333, 1.0, 0.357], ["N", 0.1667, 0.1667, 0.357], ["N", 0.3333, 0.5, 0.357], ["N", 0.5, 0.8333, 0.357], ["N", 0.5, 0.3333, 0.357], ["N", 0.6667, 0.6667, 0.357], ["N", 0.8333, 1.0, 0.357], ["N", 0.6667, 0.1667, 0.357], ["N", 0.8333, 0.5, 0.357], ["N", 0.0, 0.8333, 0.357], ["N", 1.0, 0.3333, 0.357], ["H", 0.3333, 1.0, 0.3356], ["H", 0.1667, 0.1667, 0.3356], ["H", 0.3333, 0.5, 0.3356], ["H", 0.5, 0.8333, 0.3356], ["H", 0.6667, 0.6667, 0.3356], ["H", 0.6667, 0.1667, 0.3356], ["H", 0.8333, 0.5, 0.3356], ["H", 0.0, 0.8333, 0.3356], ["H", 1.0, 0.3333, 0.3356], ["Ga", 0.0111, 0.4948, 0.0016], ["Ga", 0.1619, 0.8311, 0.9987], ["Ga", 0.9971, 0.0046, 0.9986], ["Ga", 0.1644, 0.3423, 0.9999], ["Ga", 0.3195, 0.6521, 0.0023], ["Ga", 0.3452, 0.1753, 0.9979], ["Ga", 0.5026, 0.4994, 0.0011], ["Ga", 0.6638, 0.8278, 0.0003], ["Ga", 0.4954, 0.9986, 0.0062], ["Ga", 0.6743, 0.3404, 0.0013], ["Ga", 0.8275, 0.6633, 0.9984], ["Ga", 0.8293, 0.1624, 0.002], ["N", 0.1657, 0.6697, 0.0145], ["N", 0.328, 0.9997, 0.0125], ["N", 0.1722, 0.1732, 0.0104], ["N", 0.3365, 0.4983, 0.0145], ["N", 0.4918, 0.8273, 0.0119], ["N", 0.5066, 0.338, 0.0149], ["N", 0.6667, 0.6652, 0.0148], ["N", 0.8269, 0.995, 0.014], ["N", 0.6619, 0.165, 0.0142], ["N", 0.8463, 0.5067, 0.0129], ["N", 0.9959, 0.8346, 0.0111], ["N", 0.9952, 0.3254, 0.0158], ["Ga", 0.1662, 0.6675, 0.0552], ["Ga", 0.3307, 0.0002, 0.0546], ["Ga", 0.1677, 0.1679, 0.0531], ["Ga", 0.3341, 0.499, 0.0552], ["Ga", 0.4997, 0.8315, 0.055], ["Ga", 0.5006, 0.334, 0.0549], ["Ga", 0.667, 0.666, 0.0549], ["Ga", 0.833, 0.9992, 0.0546], ["Ga", 0.6675, 0.1681, 0.0554], ["Ga", 0.8355, 0.5019, 0.0542], ["Ga", 0.9985, 0.8332, 0.0533], ["Ga", 0.9998, 0.3326, 0.0557], ["N", 0.0, 0.5, 0.0679], ["N", 0.1667, 0.8333, 0.0679], ["N", 0.0, 0.0, 0.0679], ["N", 0.1667, 0.3333, 0.0679], ["N", 0.3333, 0.6667, 0.0679], ["N", 0.3333, 0.1667, 0.0679], ["N", 0.5, 0.5, 0.0679], ["N", 0.6667, 0.8333, 0.0679], ["N", 0.5, 0.0, 0.0679], ["N", 0.6667, 0.3333, 0.0679], ["N", 0.8333, 0.6667, 0.0679], ["N", 0.8333, 0.1667, 0.0679], ["Ga", 0.0, 0.5, 0.1089], ["Ga", 0.1667, 0.8333, 0.1089], ["Ga", 0.0, 0.0, 0.1089], ["Ga", 0.1667, 0.3333, 0.1089], ["Ga", 0.3333, 0.6667, 0.1089], ["Ga", 0.3333, 0.1667, 0.1089], ["Ga", 0.5, 0.5, 0.1089], ["Ga", 0.6667, 0.8333, 0.1089], ["Ga", 0.5, 0.0, 0.1089], ["Ga", 0.6667, 0.3333, 0.1089], ["Ga", 0.8333, 0.6667, 0.1089], ["Ga", 0.8333, 0.1667, 0.1089], ["N", 0.1667, 0.6667, 0.1223], ["N", 0.3333, 1.0, 0.1223], ["N", 0.1667, 0.1667, 0.1223], ["N", 0.3333, 0.5, 0.1223], ["N", 0.5, 0.8333, 0.1223], ["N", 0.5, 0.3333, 0.1223], ["N", 0.6667, 0.6667, 0.1223], ["N", 0.8333, 1.0, 0.1223], ["N", 0.6667, 0.1667, 0.1223], ["N", 0.8333, 0.5, 0.1223], ["N", 0.0, 0.8333, 0.1223], ["N", 1.0, 0.3333, 0.1223], ["Ga", 0.1667, 0.6667, 0.1633], ["Ga", 0.3333, 1.0, 0.1633], ["Ga", 0.1667, 0.1667, 0.1633], ["Ga", 0.3333, 0.5, 0.1633], ["Ga", 0.5, 0.8333, 0.1633], ["Ga", 0.5, 0.3333, 0.1633], ["Ga", 0.6667, 0.6667, 0.1633], ["Ga", 0.8333, 1.0, 0.1633], ["Ga", 0.6667, 0.1667, 0.1633], ["Ga", 0.8333, 0.5, 0.1633], ["Ga", 0.0, 0.8333, 0.1633], ["Ga", 1.0, 0.3333, 0.1633], ["N", 0.0, 0.5, 0.1767], ["N", 0.1667, 0.8333, 0.1767], ["N", 0.0, 0.0, 0.1767], ["N", 0.1667, 0.3333, 0.1767], ["N", 0.3333, 0.6667, 0.1767], ["N", 0.3333, 0.1667, 0.1767], ["N", 0.5, 0.5, 0.1767], ["N", 0.6667, 0.8333, 0.1767], ["N", 0.5, 0.0, 0.1767], ["N", 0.6667, 0.3333, 0.1767], ["N", 0.8333, 0.6667, 0.1767], ["N", 0.8333, 0.1667, 0.1767], ["Ga", 0.0, 0.5, 0.2178], ["Ga", 0.1667, 0.8333, 0.2178], ["Ga", 0.0, 0.0, 0.2178], ["Ga", 0.1667, 0.3333, 0.2178], ["Ga", 0.3333, 0.6667, 0.2178], ["Ga", 0.3333, 0.1667, 0.2178], ["Ga", 0.5, 0.5, 0.2178], ["Ga", 0.6667, 0.8333, 0.2178], ["Ga", 0.5, 0.0, 0.2178], ["Ga", 0.6667, 0.3333, 0.2178], ["Ga", 0.8333, 0.6667, 0.2178], ["Ga", 0.8333, 0.1667, 0.2178], ["N", 0.1667, 0.6667, 0.2312], ["N", 0.3333, 1.0, 0.2312], ["N", 0.1667, 0.1667, 0.2312], ["N", 0.3333, 0.5, 0.2312], ["N", 0.5, 0.8333, 0.2312], ["N", 0.5, 0.3333, 0.2312], ["N", 0.6667, 0.6667, 0.2312], ["N", 0.8333, 1.0, 0.2312], ["N", 0.6667, 0.1667, 0.2312], ["N", 0.8333, 0.5, 0.2312], ["N", 0.0, 0.8333, 0.2312], ["N", 1.0, 0.3333, 0.2312], ["H", 0.3333, 1.0, 0.2526], ["H", 0.1667, 0.1667, 0.2526], ["H", 0.3333, 0.5, 0.2526], ["H", 0.5, 0.8333, 0.2526], ["H", 0.6667, 0.6667, 0.2526], ["H", 0.6667, 0.1667, 0.2526], ["H", 0.8333, 0.5, 0.2526], ["H", 0.0, 0.8333, 0.2526], ["H", 1.0, 0.3333, 0.2526], ["O", 0.1573, 0.4845, 0.9746], ["O", 0.4937, 0.5037, 0.9618], ["Be", 0.2498, 0.3098, 0.8469], ["O", 0.2737, 0.2951, 0.6568], ["O", 0.761, 0.9672, 0.813], ["O", 0.2918, 0.3015, 0.9332], ["Be", 0.4176, 0.1959, 0.6837], ["O", 0.1277, 0.3882, 0.917], ["O", 0.9804, 0.9502, 0.8378], ["Be", 0.5714, 0.2501, 0.9491], ["O", 0.1516, 0.7976, 0.9617], ["O", 0.8765, 0.2416, 0.7175], ["Si", 0.8391, 0.5043, 0.6391], ["O", 0.5588, 0.7714, 0.7814], ["O", 0.0908, 0.7955, 0.9075], ["O", 0.3343, 0.9305, 0.8515], ["O", 0.0726, 0.0793, 0.6798], ["Si", 0.7117, 0.2885, 0.8504], ["O", 0.5732, 0.3619, 0.9258], ["O", 0.0316, 0.3133, 0.6703], ["O", 0.5274, 0.3503, 0.6703], ["Si", 0.0768, 0.0448, 0.8131], ["O", 0.1004, 0.4137, 0.8384], ["O", 0.2694, 0.6743, 0.8285], ["Si", 0.3005, 0.1491, 0.741], ["Be", 0.4335, 0.3405, 0.9437], ["O", 0.9063, 0.7145, 0.7208], ["Be", 0.7363, 0.4834, 0.9418], ["O", 0.636, 0.9941, 0.7163], ["Si", 0.5234, 0.836, 0.7047], ["O", 0.0534, 0.1172, 0.91], ["O", 0.8491, 0.732, 0.8776], ["O", 0.8419, 0.4182, 0.8327], ["Si", 0.4897, 0.0186, 0.9103], ["O", 0.2691, 0.5849, 0.8796], ["Be", 0.5425, 0.5968, 0.7023], ["Si", 0.9235, 0.7317, 0.907], ["O", 0.5894, 0.7437, 0.7138], ["Be", 0.0193, 0.8131, 0.6368], ["Si", 0.19, 0.7765, 0.93], ["O", 0.3513, 0.8939, 0.9242], ["O", 0.9025, 0.0236, 0.728], ["Si", 0.259, 0.5512, 0.8476], ["O", 0.447, 0.9546, 0.6258], ["O", 0.6069, 0.6983, 0.8304], ["O", 0.4503, 0.5444, 0.6764], ["O", 0.4212, 0.5399, 0.7466], ["O", 0.5964, 0.1134, 0.9377], ["Be", 0.1003, 0.3181, 0.8072], ["Si", 0.4329, 0.4178, 0.657], ["Si", 0.2041, 0.6533, 0.6982], ["Si", 0.0343, 0.3383, 0.7044], ["O", 0.3434, 0.0475, 0.7569], ["O", 0.1322, 0.2703, 0.7112], ["O", 0.8154, 0.9554, 0.6636], ["O", 0.4824, 0.5072, 0.7915], ["O", 0.2162, 0.6237, 0.6659], ["Be", 0.2556, 0.5608, 0.6426], ["Be", 0.051, 0.7514, 0.7319], ["O", 0.9702, 0.8138, 0.668], ["O", 0.9933, 0.4812, 0.8798], ["O", 0.8246, 0.5289, 0.6723], ["Si", 0.9355, 0.0091, 0.9305], ["O", 0.8981, 0.8479, 0.9251], ["O", 0.8004, 0.0433, 0.9223], ["Si", 0.8543, 0.0886, 0.7914], ["Be", 0.5699, 0.2952, 0.8973], ["O", 0.8535, 0.5671, 0.9179], ["O", 0.3273, 0.8776, 0.796], ["O", 0.5598, 0.1847, 0.8397], ["O", 0.1829, 0.8698, 0.6276], ["Si", 0.6112, 0.827, 0.8136], ["O", 0.4259, 0.2095, 0.9636], ["O", 0.8763, 0.1754, 0.6266], ["O", 0.9538, 0.4576, 0.6292], ["O", 0.8212, 0.2294, 0.8595], ["O", 0.3731, 0.1459, 0.6216], ["O", 0.6948, 0.3922, 0.6249], ["Si", 0.9566, 0.9524, 0.6618], ["Si", 0.2358, 0.9222, 0.7774], ["Si", 0.3581, 0.8453, 0.8271], ["Si", 0.336, 0.4175, 0.7705], ["O", 0.9776, 0.0396, 0.7839], ["O", 0.7017, 0.3679, 0.8792], ["Be", 0.4444, 0.0767, 0.8586], ["O", 0.4899, 0.4844, 0.6262], ["Si", 0.7906, 0.0817, 0.73], ["O", 0.7101, 0.3619, 0.9642], ["Si", 0.4959, 0.8424, 0.6383], ["O", 0.1608, 0.2114, 0.8223], ["O", 0.3619, 0.0465, 0.6709], ["O", 0.1125, 0.4996, 0.7139], ["O", 0.6495, 0.9064, 0.6227], ["O", 0.6471, 0.5441, 0.7089], ["Be", 0.7151, 0.9764, 0.8916], ["O", 0.1614, 0.6171, 0.927], ["O", 0.1284, 0.0538, 0.736], ["O", 0.1595, 0.4262, 0.6237], ["O", 0.3498, 0.4753, 0.8384], ["O", 0.4644, 0.1311, 0.8921], ["Be", 0.0606, 0.105, 0.7123], ["O", 0.8424, 0.1988, 0.9656], ["Be", 0.9926, 0.0101, 0.7521], ["O", 0.9412, 0.2385, 0.8041], ["O", 0.8334, 0.3123, 0.918], ["O", 0.2431, 0.2923, 0.8776], ["Be", 0.1495, 0.4864, 0.9417], ["O", 0.6271, 0.6569, 0.915], ["Si", 0.9508, 0.387, 0.8509], ["O", 0.3803, 0.2111, 0.7129], ["Be", 0.002, 0.3381, 0.6394], ["O", 0.9794, 0.0418, 0.9627], ["Be", 0.1476, 0.2479, 0.6755], ["O", 0.2031, 0.4088, 0.7844], ["O", 0.6352, 0.7854, 0.9632], ["Be", 0.7147, 0.7422, 0.8901], ["O", 0.1052, 0.7227, 0.7023], ["O", 0.1143, 0.7989, 0.7601], ["Be", 0.7563, 0.647, 0.73], ["Be", 0.7877, 0.0272, 0.64], ["O", 0.1746, 0.9931, 0.7996], ["O", 0.9944, 0.9497, 0.6273], ["Be", 0.951, 0.6966, 0.6908], ["O", 0.3566, 0.7593, 0.7127], ["Be", 0.851, 0.4347, 0.8987], ["O", 0.7605, 0.8864, 0.8768], ["Si", 0.334, 0.0082, 0.6391], ["O", 0.5799, 0.9752, 0.8919], ["O", 0.3213, 0.2701, 0.7631], ["Si", 0.7757, 0.1748, 0.9352], ["Si", 0.6282, 0.6506, 0.9482], ["Be", 0.666, 0.4657, 0.6852], ["O", 0.3857, 0.6894, 0.6249], ["Si", 0.1858, 0.2788, 0.9087], ["Be", 0.4901, 0.5563, 0.8222], ["O", 0.7688, 0.0823, 0.7637], ["O", 0.904, 0.6622, 0.6233], ["O", 0.5183, 0.8816, 0.8287], ["O", 0.711, 0.67, 0.7587], ["Si", 0.5606, 0.6411, 0.7661], ["Be", 0.874, 0.8712, 0.8596], ["O", 0.5191, 0.8612, 0.6706], ["O", 0.7557, 0.6229, 0.9611], ["Be", 0.1372, 0.5224, 0.8973]]}, "structure_after_r2scan": {"lattice_angstrom": [[9.567, 5.524, 0.0], [-9.567, 5.524, 0.0], [0.0, 0.0, 47.704]], "sites_fractional": [["Ga", 0.0001, 0.4975, 0.5896], ["Ga", 0.1706, 0.8379, 0.5874], ["Ga", 0.0033, 0.0022, 0.5898], ["Ga", 0.1747, 0.3497, 0.5915], ["Ga", 0.3386, 0.6668, 0.5879], ["Ga", 0.3383, 0.1723, 0.5863], ["Ga", 0.5005, 0.4976, 0.5877], ["Ga", 0.6676, 0.8426, 0.5867], ["Ga", 0.4972, 0.0018, 0.5854], ["Ga", 0.6681, 0.3388, 0.5878], ["Ga", 0.8406, 0.6674, 0.5862], ["Ga", 0.841, 0.1721, 0.5889], ["N", 0.1685, 0.6673, 0.5769], ["N", 0.3324, 0.0001, 0.5724], ["N", 0.1679, 0.1746, 0.5773], ["N", 0.3385, 0.5046, 0.5738], ["N", 0.4994, 0.8357, 0.5731], ["N", 0.5043, 0.3356, 0.5728], ["N", 0.6707, 0.6719, 0.5769], ["N", 0.8387, 0.0033, 0.5749], ["N", 0.6692, 0.1686, 0.5762], ["N", 0.8385, 0.5013, 0.5731], ["N", 0.0048, 0.8384, 0.5742], ["N", 0.0041, 0.3371, 0.5746], ["Ga", 0.1664, 0.6661, 0.5347], ["Ga", 0.3328, 0.9997, 0.5326], ["Ga", 0.1662, 0.1686, 0.5351], ["Ga", 0.3331, 0.4997, 0.5337], ["Ga", 0.4993, 0.8331, 0.5329], ["Ga", 0.5009, 0.3336, 0.5331], ["Ga", 0.6667, 0.6669, 0.5344], ["Ga", 0.8349, 0.001, 0.534], ["Ga", 0.6677, 0.1677, 0.5343], ["Ga", 0.8344, 0.4996, 0.5333], ["Ga", 0.001, 0.8347, 0.5337], ["Ga", 0.0011, 0.3343, 0.5343], ["N", 0.0, 0.5, 0.5203], ["N", 0.1667, 0.8333, 0.5203], ["N", 0.0, 0.0, 0.5203], ["N", 0.1667, 0.3333, 0.5203], ["N", 0.3333, 0.6667, 0.5203], ["N", 0.3333, 0.1667, 0.5203], ["N", 0.5, 0.5, 0.5203], ["N", 0.6667, 0.8333, 0.5203], ["N", 0.5, 0.0, 0.5203], ["N", 0.6667, 0.3333, 0.5203], ["N", 0.8333, 0.6667, 0.5203], ["N", 0.8333, 0.1667, 0.5203], ["Ga", 0.0, 0.5, 0.4793], ["Ga", 0.1667, 0.8333, 0.4793], ["Ga", 0.0, 0.0, 0.4793], ["Ga", 0.1667, 0.3333, 0.4793], ["Ga", 0.3333, 0.6667, 0.4793], ["Ga", 0.3333, 0.1667, 0.4793], ["Ga", 0.5, 0.5, 0.4793], ["Ga", 0.6667, 0.8333, 0.4793], ["Ga", 0.5, 0.0, 0.4793], ["Ga", 0.6667, 0.3333, 0.4793], ["Ga", 0.8333, 0.6667, 0.4793], ["Ga", 0.8333, 0.1667, 0.4793], ["N", 0.1667, 0.6667, 0.4659], ["N", 0.3333, 1.0, 0.4659], ["N", 0.1667, 0.1667, 0.4659], ["N", 0.3333, 0.5, 0.4659], ["N", 0.5, 0.8333, 0.4659], ["N", 0.5, 0.3333, 0.4659], ["N", 0.6667, 0.6667, 0.4659], ["N", 0.8333, 1.0, 0.4659], ["N", 0.6667, 0.1667, 0.4659], ["N", 0.8333, 0.5, 0.4659], ["N", 0.0, 0.8333, 0.4659], ["N", 1.0, 0.3333, 0.4659], ["Ga", 0.1667, 0.6667, 0.4248], ["Ga", 0.3333, 1.0, 0.4248], ["Ga", 0.1667, 0.1667, 0.4248], ["Ga", 0.3333, 0.5, 0.4248], ["Ga", 0.5, 0.8333, 0.4248], ["Ga", 0.5, 0.3333, 0.4248], ["Ga", 0.6667, 0.6667, 0.4248], ["Ga", 0.8333, 1.0, 0.4248], ["Ga", 0.6667, 0.1667, 0.4248], ["Ga", 0.8333, 0.5, 0.4248], ["Ga", 0.0, 0.8333, 0.4248], ["Ga", 1.0, 0.3333, 0.4248], ["N", 0.0, 0.5, 0.4114], ["N", 0.1667, 0.8333, 0.4114], ["N", 0.0, 0.0, 0.4114], ["N", 0.1667, 0.3333, 0.4114], ["N", 0.3333, 0.6667, 0.4114], ["N", 0.3333, 0.1667, 0.4114], ["N", 0.5, 0.5, 0.4114], ["N", 0.6667, 0.8333, 0.4114], ["N", 0.5, 0.0, 0.4114], ["N", 0.6667, 0.3333, 0.4114], ["N", 0.8333, 0.6667, 0.4114], ["N", 0.8333, 0.1667, 0.4114], ["Ga", 0.0, 0.5, 0.3704], ["Ga", 0.1667, 0.8333, 0.3704], ["Ga", 0.0, 0.0, 0.3704], ["Ga", 0.1667, 0.3333, 0.3704], ["Ga", 0.3333, 0.6667, 0.3704], ["Ga", 0.3333, 0.1667, 0.3704], ["Ga", 0.5, 0.5, 0.3704], ["Ga", 0.6667, 0.8333, 0.3704], ["Ga", 0.5, 0.0, 0.3704], ["Ga", 0.6667, 0.3333, 0.3704], ["Ga", 0.8333, 0.6667, 0.3704], ["Ga", 0.8333, 0.1667, 0.3704], ["N", 0.1667, 0.6667, 0.357], ["N", 0.3333, 1.0, 0.357], ["N", 0.1667, 0.1667, 0.357], ["N", 0.3333, 0.5, 0.357], ["N", 0.5, 0.8333, 0.357], ["N", 0.5, 0.3333, 0.357], ["N", 0.6667, 0.6667, 0.357], ["N", 0.8333, 1.0, 0.357], ["N", 0.6667, 0.1667, 0.357], ["N", 0.8333, 0.5, 0.357], ["N", 0.0, 0.8333, 0.357], ["N", 1.0, 0.3333, 0.357], ["H", 0.3333, 1.0, 0.3356], ["H", 0.1667, 0.1667, 0.3356], ["H", 0.3333, 0.5, 0.3356], ["H", 0.5, 0.8333, 0.3356], ["H", 0.6667, 0.6667, 0.3356], ["H", 0.6667, 0.1667, 0.3356], ["H", 0.8333, 0.5, 0.3356], ["H", 0.0, 0.8333, 0.3356], ["H", 1.0, 0.3333, 0.3356], ["Ga", 0.0095, 0.4941, 0.0013], ["Ga", 0.1584, 0.8266, 0.9985], ["Ga", 0.9942, 0.0008, 0.9985], ["Ga", 0.1641, 0.3411, 0.9994], ["Ga", 0.3183, 0.6491, 0.0015], ["Ga", 0.3414, 0.171, 0.9983], ["Ga", 0.4997, 0.4962, 0.001], ["Ga", 0.6622, 0.8252, 0.9997], ["Ga", 0.4943, 0.9971, 0.0052], ["Ga", 0.6714, 0.337, 0.001], ["Ga", 0.8244, 0.6601, 0.9979], ["Ga", 0.8278, 0.1602, 0.0018], ["N", 0.1652, 0.6669, 0.0146], ["N", 0.3255, 0.9953, 0.0125], ["N", 0.1691, 0.1705, 0.0104], ["N", 0.335, 0.4961, 0.0148], ["N", 0.4906, 0.8256, 0.0116], ["N", 0.5042, 0.3349, 0.0149], ["N", 0.6646, 0.6627, 0.0147], ["N", 0.8248, 0.9927, 0.0141], ["N", 0.6606, 0.1629, 0.0143], ["N", 0.8438, 0.5042, 0.0127], ["N", 0.9935, 0.8314, 0.0113], ["N", 0.9942, 0.3244, 0.0154], ["Ga", 0.1663, 0.6672, 0.055], ["Ga", 0.3306, 0.9996, 0.0543], ["Ga", 0.1672, 0.1677, 0.0529], ["Ga", 0.3339, 0.4989, 0.0552], ["Ga", 0.4993, 0.8312, 0.0544], ["Ga", 0.5005, 0.3339, 0.0547], ["Ga", 0.6668, 0.6658, 0.0546], ["Ga", 0.8325, 0.9987, 0.0544], ["Ga", 0.6671, 0.1676, 0.0552], ["Ga", 0.8354, 0.5019, 0.0539], ["Ga", 0.9979, 0.8326, 0.0531], ["Ga", 0.9997, 0.3324, 0.0554], ["N", 0.0, 0.5, 0.0679], ["N", 0.1667, 0.8333, 0.0679], ["N", 0.0, 0.0, 0.0679], ["N", 0.1667, 0.3333, 0.0679], ["N", 0.3333, 0.6667, 0.0679], ["N", 0.3333, 0.1667, 0.0679], ["N", 0.5, 0.5, 0.0679], ["N", 0.6667, 0.8333, 0.0679], ["N", 0.5, 0.0, 0.0679], ["N", 0.6667, 0.3333, 0.0679], ["N", 0.8333, 0.6667, 0.0679], ["N", 0.8333, 0.1667, 0.0679], ["Ga", 0.0, 0.5, 0.1089], ["Ga", 0.1667, 0.8333, 0.1089], ["Ga", 0.0, 0.0, 0.1089], ["Ga", 0.1667, 0.3333, 0.1089], ["Ga", 0.3333, 0.6667, 0.1089], ["Ga", 0.3333, 0.1667, 0.1089], ["Ga", 0.5, 0.5, 0.1089], ["Ga", 0.6667, 0.8333, 0.1089], ["Ga", 0.5, 0.0, 0.1089], ["Ga", 0.6667, 0.3333, 0.1089], ["Ga", 0.8333, 0.6667, 0.1089], ["Ga", 0.8333, 0.1667, 0.1089], ["N", 0.1667, 0.6667, 0.1223], ["N", 0.3333, 1.0, 0.1223], ["N", 0.1667, 0.1667, 0.1223], ["N", 0.3333, 0.5, 0.1223], ["N", 0.5, 0.8333, 0.1223], ["N", 0.5, 0.3333, 0.1223], ["N", 0.6667, 0.6667, 0.1223], ["N", 0.8333, 1.0, 0.1223], ["N", 0.6667, 0.1667, 0.1223], ["N", 0.8333, 0.5, 0.1223], ["N", 0.0, 0.8333, 0.1223], ["N", 1.0, 0.3333, 0.1223], ["Ga", 0.1667, 0.6667, 0.1633], ["Ga", 0.3333, 1.0, 0.1633], ["Ga", 0.1667, 0.1667, 0.1633], ["Ga", 0.3333, 0.5, 0.1633], ["Ga", 0.5, 0.8333, 0.1633], ["Ga", 0.5, 0.3333, 0.1633], ["Ga", 0.6667, 0.6667, 0.1633], ["Ga", 0.8333, 1.0, 0.1633], ["Ga", 0.6667, 0.1667, 0.1633], ["Ga", 0.8333, 0.5, 0.1633], ["Ga", 0.0, 0.8333, 0.1633], ["Ga", 1.0, 0.3333, 0.1633], ["N", 0.0, 0.5, 0.1767], ["N", 0.1667, 0.8333, 0.1767], ["N", 0.0, 0.0, 0.1767], ["N", 0.1667, 0.3333, 0.1767], ["N", 0.3333, 0.6667, 0.1767], ["N", 0.3333, 0.1667, 0.1767], ["N", 0.5, 0.5, 0.1767], ["N", 0.6667, 0.8333, 0.1767], ["N", 0.5, 0.0, 0.1767], ["N", 0.6667, 0.3333, 0.1767], ["N", 0.8333, 0.6667, 0.1767], ["N", 0.8333, 0.1667, 0.1767], ["Ga", 0.0, 0.5, 0.2178], ["Ga", 0.1667, 0.8333, 0.2178], ["Ga", 0.0, 0.0, 0.2178], ["Ga", 0.1667, 0.3333, 0.2178], ["Ga", 0.3333, 0.6667, 0.2178], ["Ga", 0.3333, 0.1667, 0.2178], ["Ga", 0.5, 0.5, 0.2178], ["Ga", 0.6667, 0.8333, 0.2178], ["Ga", 0.5, 0.0, 0.2178], ["Ga", 0.6667, 0.3333, 0.2178], ["Ga", 0.8333, 0.6667, 0.2178], ["Ga", 0.8333, 0.1667, 0.2178], ["N", 0.1667, 0.6667, 0.2312], ["N", 0.3333, 1.0, 0.2312], ["N", 0.1667, 0.1667, 0.2312], ["N", 0.3333, 0.5, 0.2312], ["N", 0.5, 0.8333, 0.2312], ["N", 0.5, 0.3333, 0.2312], ["N", 0.6667, 0.6667, 0.2312], ["N", 0.8333, 1.0, 0.2312], ["N", 0.6667, 0.1667, 0.2312], ["N", 0.8333, 0.5, 0.2312], ["N", 0.0, 0.8333, 0.2312], ["N", 1.0, 0.3333, 0.2312], ["H", 0.3333, 1.0, 0.2526], ["H", 0.1667, 0.1667, 0.2526], ["H", 0.3333, 0.5, 0.2526], ["H", 0.5, 0.8333, 0.2526], ["H", 0.6667, 0.6667, 0.2526], ["H", 0.6667, 0.1667, 0.2526], ["H", 0.8333, 0.5, 0.2526], ["H", 0.0, 0.8333, 0.2526], ["H", 1.0, 0.3333, 0.2526], ["O", 0.1606, 0.4834, 0.9743], ["O", 0.4835, 0.4939, 0.962], ["Be", 0.2403, 0.2977, 0.8487], ["O", 0.2533, 0.265, 0.6572], ["O", 0.7471, 0.9543, 0.8122], ["O", 0.2751, 0.2848, 0.9357], ["Be", 0.4022, 0.1865, 0.6842], ["O", 0.1151, 0.3742, 0.9179], ["O", 0.9649, 0.9375, 0.8385], ["Be", 0.5637, 0.2398, 0.9492], ["O", 0.1312, 0.7793, 0.962], ["O", 0.8716, 0.2408, 0.7177], ["Si", 0.8377, 0.5019, 0.6385], ["O", 0.5427, 0.7655, 0.7796], ["O", 0.0789, 0.7832, 0.9072], ["O", 0.3199, 0.9205, 0.8512], ["O", 0.0567, 0.0677, 0.6818], ["Si", 0.6996, 0.2787, 0.8506], ["O", 0.5607, 0.349, 0.926], ["O", 0.0293, 0.3126, 0.6711], ["O", 0.5101, 0.341, 0.6694], ["Si", 0.0622, 0.0354, 0.8144], ["O", 0.0921, 0.4056, 0.8396], ["O", 0.2735, 0.6665, 0.8302], ["Si", 0.2916, 0.1399, 0.7422], ["Be", 0.4211, 0.3258, 0.9439], ["O", 0.8815, 0.701, 0.7188], ["Be", 0.7264, 0.4729, 0.9418], ["O", 0.6285, 0.9934, 0.7179], ["Si", 0.5087, 0.8432, 0.7046], ["O", 0.0412, 0.1039, 0.9103], ["O", 0.835, 0.7156, 0.8775], ["O", 0.8307, 0.4073, 0.833], ["Si", 0.4762, 0.003, 0.9113], ["O", 0.2573, 0.5712, 0.8813], ["Be", 0.5173, 0.5973, 0.6953], ["Si", 0.9112, 0.7176, 0.9067], ["O", 0.5578, 0.7337, 0.7095], ["Be", 0.0134, 0.8117, 0.6365], ["Si", 0.1748, 0.763, 0.9303], ["O", 0.337, 0.8828, 0.9261], ["O", 0.8924, 0.0212, 0.7297], ["Si", 0.252, 0.5401, 0.8492], ["O", 0.4407, 0.9542, 0.625], ["O", 0.5789, 0.6947, 0.8302], ["O", 0.4095, 0.5291, 0.6694], ["O", 0.3933, 0.5285, 0.7467], ["O", 0.5851, 0.0991, 0.9386], ["Be", 0.0881, 0.3069, 0.8094], ["Si", 0.4074, 0.3926, 0.6542], ["Si", 0.195, 0.6543, 0.6986], ["Si", 0.0304, 0.338, 0.7051], ["O", 0.3262, 0.0319, 0.7582], ["O", 0.1244, 0.2657, 0.7119], ["O", 0.8059, 0.9516, 0.6633], ["O", 0.4665, 0.5021, 0.7912], ["O", 0.2211, 0.6256, 0.6669], ["Be", 0.2877, 0.5587, 0.6491], ["Be", 0.0243, 0.7386, 0.7309], ["O", 0.9573, 0.8059, 0.6673], ["O", 0.9799, 0.4668, 0.8802], ["O", 0.8139, 0.5222, 0.6714], ["Si", 0.9222, 0.9943, 0.9304], ["O", 0.886, 0.8337, 0.9248], ["O", 0.787, 0.0278, 0.9224], ["Si", 0.8426, 0.0847, 0.7928], ["Be", 0.5581, 0.282, 0.8975], ["O", 0.8425, 0.5545, 0.9181], ["O", 0.283, 0.8422, 0.7961], ["O", 0.5461, 0.1776, 0.8402], ["O", 0.177, 0.8689, 0.6274], ["Si", 0.5915, 0.8225, 0.8117], ["O", 0.4189, 0.1981, 0.9639], ["O", 0.8806, 0.178, 0.6266], ["O", 0.955, 0.4582, 0.629], ["O", 0.8063, 0.2168, 0.86], ["O", 0.3694, 0.1442, 0.6217], ["O", 0.6933, 0.3912, 0.6242], ["Si", 0.9459, 0.946, 0.6622], ["Si", 0.2087, 0.9056, 0.7774], ["Si", 0.3409, 0.8349, 0.8264], ["Si", 0.3193, 0.4057, 0.7709], ["O", 0.9676, 0.0389, 0.7852], ["O", 0.6897, 0.3577, 0.8796], ["Be", 0.4325, 0.0651, 0.8585], ["O", 0.4604, 0.4479, 0.6231], ["Si", 0.7838, 0.0833, 0.7313], ["O", 0.7033, 0.3524, 0.964], ["Si", 0.4964, 0.8499, 0.6384], ["O", 0.1478, 0.2, 0.8245], ["O", 0.3523, 0.0399, 0.6709], ["O", 0.1095, 0.4996, 0.7144], ["O", 0.6496, 0.9162, 0.6224], ["O", 0.6261, 0.5523, 0.7018], ["Be", 0.6973, 0.9562, 0.8923], ["O", 0.1474, 0.6046, 0.9271], ["O", 0.1187, 0.0513, 0.7375], ["O", 0.17, 0.4273, 0.6255], ["O", 0.3391, 0.4613, 0.8397], ["O", 0.4551, 0.117, 0.8928], ["Be", 0.0491, 0.0994, 0.7139], ["O", 0.8348, 0.1867, 0.9652], ["Be", 0.9841, 0.0094, 0.7537], ["O", 0.9273, 0.2294, 0.8078], ["O", 0.818, 0.2966, 0.9178], ["O", 0.2382, 0.2816, 0.8796], ["Be", 0.1452, 0.4787, 0.9416], ["O", 0.6133, 0.6407, 0.9152], ["Si", 0.9384, 0.373, 0.8508], ["O", 0.3724, 0.1994, 0.714], ["Be", 0.0127, 0.346, 0.64], ["O", 0.9651, 0.0241, 0.9626], ["Be", 0.1336, 0.2356, 0.6767], ["O", 0.1836, 0.3885, 0.7851], ["O", 0.627, 0.7761, 0.963], ["Be", 0.6999, 0.7249, 0.89], ["O", 0.0854, 0.7115, 0.7017], ["O", 0.0853, 0.7905, 0.759], ["Be", 0.7291, 0.6419, 0.7257], ["Be", 0.7877, 0.0322, 0.6401], ["O", 0.1565, 0.9827, 0.7999], ["O", 0.9889, 0.9488, 0.6277], ["Be", 0.9334, 0.6855, 0.6897], ["O", 0.3434, 0.7728, 0.7131], ["Be", 0.8384, 0.4205, 0.8987], ["O", 0.7435, 0.8687, 0.8771], ["Si", 0.3279, 0.006, 0.639], ["O", 0.5603, 0.9511, 0.8933], ["O", 0.318, 0.264, 0.7639], ["Si", 0.7644, 0.1606, 0.9352], ["Si", 0.6176, 0.6393, 0.9483], ["Be", 0.6513, 0.4625, 0.682], ["O", 0.3962, 0.6931, 0.626], ["Si", 0.174, 0.2653, 0.9101], ["Be", 0.4725, 0.5491, 0.8218], ["O", 0.7645, 0.0905, 0.7649], ["O", 0.9019, 0.6602, 0.6229], ["O", 0.5062, 0.8927, 0.824], ["O", 0.6819, 0.6562, 0.7546], ["Si", 0.5366, 0.6301, 0.7649], ["Be", 0.8573, 0.8561, 0.8597], ["O", 0.5139, 0.8774, 0.6706], ["O", 0.7453, 0.612, 0.9613], ["Be", 0.1217, 0.5069, 0.8976]]}, "definitions": "The barrier for holes is the channel's valence edge less the insulator's, and that for electrons is the insulator's conduction edge less the channel's. By our own rule, the glass's valence edge passes over one filled level for every 20 anions, which in oxides usually puts it 0.2 to 0.7 eV under the highest, and with nitrogen can put it further. Its conduction edge passes over up to as many empty levels that are spread over fewer than ten atoms.", "run_times": ["r²SCAN and HSE06 on the channel's crystal (4 atoms): 11 s on 16 vCPUs (Intel Xeon).", "melt, quench and vibrations of the glass with PET-MAD, 6 runs (130 atoms): 3,384 to 3,526 s each on 4 vCPUs (AMD EPYC).", "r²SCAN relaxation of the glass in the DFT code, 6 runs (130 atoms): 120 to 765 s each on 16 vCPUs (AMD EPYC, Intel Xeon).", "levels of the glass in the DFT code, once with HSE06 and twice with dielectric-dependent PBE0, 6 runs (130 atoms): 273 to 659 s each on 16 vCPUs (AMD EPYC, Intel Xeon).", "melt and quench of the insulator on the channel with PET-MAD, 10 runs (312 atoms): 750 to 2,808 s each on 16 vCPUs (AMD EPYC, Intel Xeon).", "r²SCAN relaxation of the stack in the DFT code, 10 runs (402 atoms): 304 to 641 s each on 16 vCPUs (AMD EPYC, Intel Xeon)."]}